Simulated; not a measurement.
{"material": "amorphous As₄₂Se₅₈", "family": "selector and phase-change alloys", "design": {"base": "Se", "second": "As", "second_percent": 42, "third": null, "third_percent": 0, "fourth": null, "fourth_percent": 0}, "nominal_atomic_percent": {"As": 42.0, "Se": 58.0}, "method": "One cell of this glass, which learned potentials quenched from the melt and DFT then relaxed. One cell's values scatter about the glass's. The melts were cooled under a load, which was chosen to bring six trial glasses near their measured densities. So fast a quench leaves more disorder than a real glass has, and the composition may really crystallise or unmix. VASP then calculated the cells in r²SCAN+rVV10 at one k-point, without spin. A cell counts as relaxed if no force is over 0.15 eV/Å. A learned potential proposes how the ions follow a strain or a field, and directions in which it slides are pinned. That can leave one cell's modulus a fifth too high. The moduli are Voigt's averages, an upper bound. Neighbours are counted within 0.4 Å of the sum of their covalent radii but not across four-membered rings, and their means are over the atoms. The mean bond length averages each kind of bond's median. The formation energy is from the elements' crystals and molecules, whose runs had their own cutoff and k-meshes, with no correction. The electrons' responses are plain r²SCAN's. The spectrum is of independent electrons on a finer mesh, with the empty bands raised by HSE06's shift. Tauc's line is fitted where α is 100,000 to 400,000 per cm. The index is at 1550 nm, from that spectrum alone. The index leaves out the defects' absorption, below the Tauc gap or under 0.25 eV in r²SCAN. A nearly gapless cell's index can be a fifth from the others'.", "check_against_measurements": {"summary": "Against measurements on chalcogenide films and glasses, this method's mean error, and its root-mean-square error in a change, were: density 3% low and 4% (32 cases, and 1 with no value); Young's modulus 14% low and 20% (32 cases); index 7% high and 11% (18 cases); dielectric constant κ 4% high and 24% (8 cases, and 2 with no value); Tauc gap 22% low and 29% (27 cases). Over amorphous materials of all sorts, they were 1% high and 2% for 50 bond lengths, and 1% high and 13% for 53 coordination numbers. Between like materials the Tauc gap did no better than predicting no change. There were too few cases to judge dielectric constant κ. No formation energy or thermal conductivity was compared.", "properties": {"density": {"bar": "met", "least_change_taken_as_resolved": "10%"}, "Young's modulus": {"bar": "missed, with an error in a change of 20%, against a bar of 13% and 44% for predicting no change", "least_change_taken_as_resolved": "22%"}, "refractive index": {"bar": "missed, with an error in a change of 11%, against a bar of 3.5% and 22% for predicting no change", "least_change_taken_as_resolved": "13%"}, "mean bond length": {"bar": "missed, with an error in a change of 2.7% among films, against a bar of 2% and 22% for predicting no change", "least_change_taken_as_resolved": "4%"}, "mean coordination number": {"bar": "missed, with an error in a change of 13% (15% among films), against a bar of 10% and 69% for predicting no change", "least_change_taken_as_resolved": "17%"}}, "failed": {"Tauc gap, between like materials": "an error in a change of 29%, against a bar of 9% and 24% for predicting no change"}}, "atoms_in_the_cell": {"As": 42, "Se": 58}, "density_g_per_cm3": 4.388, "youngs_modulus_gpa": 15.033, "mean_coordination": 2.42, "mean_bond_length_angstrom": 2.428, "formation_energy_ev_per_atom": -0.039, "static_dielectric_constant": 9.673, "refractive_index": 2.793, "tauc_gap_ev": 1.607, "bulk_modulus_gpa": 13.285, "shear_modulus_gpa": 5.732, "electronic_dielectric_constant": 7.49, "hse06_gap_between_levels_at_gamma_ev": 1.826, "failures": [], "structure_from_the_learned_potential": {"cubic_cell_side_angstrom": 14.301, "positions_angstrom": {"As": [[0.697, 5.648, 2.352], [3.438, 3.803, 0.259], [1.202, 9.665, 11.321], [1.094, 10.333, 1.161], [11.649, 2.916, 5.294], [8.955, 13.038, 10.222], [1.659, 14.15, 5.201], [3.723, 1.822, 10.5], [12.729, 8.243, 5.836], [5.966, 3.498, 2.244], [11.936, 2.324, 7.734], [0.258, 1.364, 10.509], [2.121, 12.365, 8.754], [1.859, 9.182, 6.817], [13.133, 13.746, 12.843], [5.121, 3.846, 9.79], [10.499, 1.353, 1.315], [13.612, 4.452, 5.574], [12.976, 12.796, 1.927], [12.397, 6.525, 10.112], [10.896, 13.436, 7.317], [9.256, 8.126, 10.22], [3.123, 11.041, 4.331], [7.615, 1.681, 9.162], [12.718, 5.751, 13.741], [6.095, 12.368, 4.687], [3.483, 5.296, 6.105], [6.315, 6.765, 4.441], [6.159, 8.687, 10.968], [0.688, 8.077, 0.189], [9.153, 13.744, 4.082], [8.179, 13.706, 13.696], [3.586, 6.998, 9.718], [4.32, 12.012, 0.906], [5.332, 12.108, 11.909], [9.803, 10.246, 6.438], [6.942, 4.819, 7.341], [10.133, 8.23, 0.928], [4.583, 0.634, 7.243], [9.569, 8.622, 4.53], [10.166, 5.98, 1.921], [7.194, 9.086, 3.922]], "Se": [[1.76, 7.298, 11.268], [10.895, 11.984, 9.234], [0.918, 13.617, 11.606], [11.852, 6.061, 5.286], [1.879, 2.945, 11.504], [10.077, 5.884, 10.216], [1.631, 9.16, 4.433], [12.339, 8.526, 11.53], [12.688, 1.674, 12.0], [8.07, 7.095, 1.499], [13.063, 0.174, 7.624], [8.041, 8.054, 12.321], [5.77, 1.216, 1.482], [4.592, 5.537, 11.371], [10.576, 9.784, 2.698], [13.762, 3.868, 7.948], [2.682, 1.639, 8.292], [7.181, 7.821, 8.964], [13.557, 7.593, 2.105], [6.38, 10.258, 5.863], [8.239, 5.956, 5.643], [1.793, 12.733, 3.233], [3.847, 1.44, 0.08], [13.976, 0.245, 0.659], [7.198, 3.296, 10.886], [14.004, 4.153, 0.727], [3.814, 0.848, 4.961], [0.713, 1.708, 3.995], [4.799, 7.321, 6.274], [8.521, 3.009, 7.335], [2.407, 11.443, 13.785], [11.489, 11.788, 5.616], [4.289, 12.548, 7.694], [3.623, 3.905, 2.69], [2.606, 5.198, 8.382], [13.532, 9.826, 9.943], [2.989, 10.417, 9.901], [9.753, 1.043, 10.003], [0.612, 11.243, 7.202], [6.078, 10.939, 13.896], [9.228, 1.583, 13.586], [9.759, 12.409, 12.369], [7.527, 13.884, 5.932], [5.278, 3.679, 5.995], [5.723, 4.598, 0.111], [6.527, 14.231, 12.025], [7.712, 12.198, 2.904], [11.234, 8.745, 7.661], [0.265, 7.41, 7.152], [12.713, 1.197, 4.027], [6.646, 10.947, 10.262], [13.198, 10.946, 0.344], [10.606, 13.201, 1.409], [10.453, 4.912, 14.071], [4.236, 10.117, 2.384], [2.476, 6.822, 1.203], [13.203, 4.788, 11.593], [8.763, 1.607, 3.021]]}}, "structure_relaxed_by_dft": {"cubic_cell_side_angstrom": 14.3, "positions_angstrom": {"As": [[0.791, 5.674, 2.356], [3.401, 3.77, 0.209], [1.172, 9.677, 11.262], [1.075, 10.308, 1.125], [11.694, 2.992, 5.235], [8.934, 13.068, 10.193], [1.651, 14.225, 5.137], [3.66, 1.75, 10.561], [12.799, 8.25, 5.813], [5.946, 3.467, 2.189], [11.925, 2.265, 7.681], [0.174, 1.394, 10.574], [2.136, 12.366, 8.813], [1.9, 9.215, 6.804], [13.063, 13.741, 12.938], [5.086, 3.752, 9.818], [10.55, 1.333, 1.323], [13.698, 4.436, 5.587], [12.944, 12.739, 2.019], [12.411, 6.576, 10.173], [10.895, 13.41, 7.248], [9.264, 8.225, 10.252], [3.105, 11.131, 4.331], [7.688, 1.709, 9.181], [12.641, 5.666, 13.808], [6.06, 12.38, 4.672], [3.524, 5.312, 6.047], [6.392, 6.75, 4.49], [6.104, 8.721, 10.939], [0.595, 8.072, 0.174], [9.135, 13.719, 4.065], [8.215, 13.637, 13.692], [3.574, 6.978, 9.674], [4.29, 12.037, 0.887], [5.311, 12.19, 11.911], [9.804, 10.161, 6.438], [6.961, 4.805, 7.398], [10.205, 8.122, 0.938], [4.536, 0.659, 7.304], [9.598, 8.564, 4.503], [10.101, 5.885, 1.989], [7.217, 9.069, 3.918]], "Se": [[1.746, 7.298, 11.214], [10.812, 11.932, 9.144], [0.798, 13.598, 11.621], [11.949, 6.046, 5.212], [1.851, 2.941, 11.54], [10.082, 5.969, 10.322], [1.575, 9.266, 4.435], [12.356, 8.607, 11.53], [12.638, 1.683, 12.105], [8.088, 7.122, 1.462], [13.081, 0.132, 7.49], [7.982, 8.18, 12.327], [5.68, 1.164, 1.492], [4.623, 5.528, 11.326], [10.643, 9.731, 2.689], [13.727, 3.826, 7.973], [2.597, 1.596, 8.348], [7.219, 7.896, 8.958], [13.58, 7.563, 2.166], [6.458, 10.263, 5.863], [8.302, 6.066, 5.818], [1.842, 12.82, 3.152], [3.755, 1.376, 0.099], [13.975, 0.188, 0.755], [7.203, 3.323, 10.892], [14.041, 4.13, 0.773], [3.821, 0.921, 5.016], [0.719, 1.789, 3.914], [4.791, 7.369, 6.225], [8.592, 3.056, 7.357], [2.461, 11.281, 13.727], [11.474, 11.701, 5.596], [4.27, 12.562, 7.675], [3.607, 3.928, 2.66], [2.626, 5.199, 8.335], [13.517, 9.857, 9.862], [3.033, 10.42, 9.918], [9.801, 1.05, 10.058], [0.599, 11.229, 7.297], [6.062, 10.986, 13.877], [9.272, 1.518, 13.598], [9.741, 12.331, 12.312], [7.46, 13.913, 5.905], [5.355, 3.729, 5.929], [5.702, 4.51, 0.017], [6.549, 14.283, 12.084], [7.644, 12.248, 2.851], [11.24, 8.624, 7.618], [0.334, 7.402, 7.101], [12.725, 1.276, 3.922], [6.591, 10.994, 10.244], [13.174, 10.966, 0.347], [10.567, 13.171, 1.47], [10.444, 4.694, 14.185], [4.315, 10.21, 2.439], [2.481, 6.883, 1.108], [13.202, 4.805, 11.64], [8.828, 1.618, 3.055]]}}, "run_times": ["melt and quench on a learned NEP in LAMMPS, and an anneal on PET-MAD-S 1.6, 6 runs (100 atoms): 888 to 1,124 s each on 4 vCPUs (AMD EPYC).", "r²SCAN+rVV10 relaxation in VASP, 6 runs (100 atoms): 421 to 1,411 s each on 16 vCPUs (AMD EPYC, Intel Xeon).", "r²SCAN response to a field in VASP, 3 runs (100 atoms): 1,342 to 3,246 s each on 16 vCPUs (AMD EPYC).", "r²SCAN+rVV10 force constants in VASP, 3 runs (100 atoms): 529 to 800 s each on 16 vCPUs (AMD EPYC).", "r²SCAN+rVV10 elastic constants in VASP, 6 runs (100 atoms): 658 to 984 s each on 16 vCPUs (AMD EPYC, Intel Xeon).", "HSE06 levels in VASP, 4 runs (100 atoms): 150 to 220 s each on 16 vCPUs (AMD EPYC).", "r²SCAN optical spectrum in VASP, 4 runs (100 atoms): 362 to 926 s each on 16 vCPUs (AMD EPYC, Intel Xeon).", "r²SCAN response to a field in VASP, with no result: 5,145 s on 16 vCPUs (AMD EPYC)."]}